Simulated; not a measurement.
{"material": "CuAu(101) on Ni₂B(101) (CuAl₂ structure)", "family": "metal films on borides", "design": {"metal": "CuAu(101)", "substrate": "Ni2B(101)"}, "interface": "CuAu(101) on Ni₂B(101) (CuAl₂ structure)", "metal_structure": "L1₀", "model": "A clean film on a clean face, at 0 K. It is strained to a common cell with at least six of its atoms to a layer, and never to a smaller one or a multiple of that, even where the two lattices match, so it usually meets the face at many different sites. The work of adhesion is the work to part them, or twice the metal's surface energy if that is less. The contact angle follows from it by the Young–Dupré equation.", "method": "r²SCAN+rVV10 with PAW at 450 eV, in the DFT code. The learned potential PET-MAD searched for the face's reconstruction and the film's placing, and DFT relaxed the lowest that it found, with the ceramic's lower half held and the film's outer layers rigid. There is no dipole correction. Each material's crystal and surface energy, and an insulator's band edges, were calculated once beforehand, and aren't among this design's timed runs.", "check_against_measurements": {"summary": "The work of adhesion was compared with published wetting, mostly read at second hand (Samsonov 1973, Passerone 2006 and 2007, and others). Nearly all is of liquid drops, whose works were divided by 0.78, the median ratio of the liquids' measured tensions to the calculated surface energies. On 18 pairs, changes were 1.21 J/m² off, against 1.36 for predicting none. All 18 were calculated to wet fully, though 13 were measured at over 90°, perhaps on oxidised faces. Each value is then twice the metal's surface energy, whatever the substrate. With one disputed pair, Cu on TiB₂, the method is no better than predicting no change. The height is unchecked. Those pairs are all on TiB₂, ZrB₂ and HfB₂, so the other borides are unchecked, as are films of Sb, Bi and compounds.", "properties": {"work of adhesion": {"bar": "missed, with an error in a change of 1.21 J/m² where at most 0.45 was allowed, and 55% of signs right where 80% were needed", "least_change_taken_as_resolved": "1.3 J/m²"}}}, "known_limit": "The work to part is the strained film's, while the metal's surface energy is the unstrained one. The contact angle, the cap on the work of adhesion and any interface energy therefore mix the two, and may be biased where the strain changes the film's area by over 5%, as it does in this cell. The size of that bias wasn't calculated.", "warnings": ["The film is perfectly ordered, and none of its elements is let gather at a face. Its contact angle is only formal."], "caution": "Some of these results are doubtful; see the notes after them.", "work_of_adhesion_J_per_m2": 2.81, "work_to_part_J_per_m2": 3.28, "work_to_part_before_sides_relax_J_per_m2": 3.81, "work_to_part_by_PET_MAD_J_per_m2": 2.57, "given_back_as_sides_relax_J_per_m2": {"film": 0.47, "ceramic": 0.06}, "contact_angle_degrees": 0, "metal_surface_energy_J_per_m2": 1.41, "ceramic_surface_energy_mean_of_both_faces_J_per_m2": 2.85, "first_layer_above_highest_ceramic_atom_angstrom": 1.71, "first_layer_to_nearest_ceramic_atom": {"Au–Ni": {"least_angstrom": 2.53, "mean_angstrom": 2.59, "film_atoms": 7, "film_atoms_near_the_least": 7, "near_means_within_angstrom": 0.35}, "Au–B": {"least_angstrom": 2.3, "mean_angstrom": 2.85, "film_atoms": 7, "film_atoms_near_the_least": 2, "near_means_within_angstrom": 0.35}, "Cu–Ni": {"least_angstrom": 2.35, "mean_angstrom": 2.42, "film_atoms": 7, "film_atoms_near_the_least": 7, "near_means_within_angstrom": 0.35}, "Cu–B": {"least_angstrom": 2.07, "mean_angstrom": 2.24, "film_atoms": 7, "film_atoms_near_the_least": 6, "near_means_within_angstrom": 0.35}}, "in_the_top_angstrom_of_a_cell_of_the_bare_face": "2 Ni and 1 B", "area_angstrom2": 95.4, "film_principal_strains": [0.0619, -0.0052], "angle_as_laid_between_film_shortest_in_plane_bond_and_face_shortest_repeat_degrees": 5.7, "k_mesh": [3, 3, 1], "crystals": ["Ni₂B is indexed in I4/mcm, with a = 4.919 Å, c = 4.199 Å, as DFT relaxed it. It started from the Crystallography Open Database's entry 1511265, which PET-MAD relaxed first.", "CuAu is indexed in P4/mmm, with a = 2.845 Å, c = 3.533 Å, as DFT relaxed it. It started from the Crystallography Open Database's entry 9004223, which PET-MAD relaxed first."], "structure_relaxed_by_PET_MAD": {"cell_angstrom": [[-5.956, -7.831, 0.0], [6.233, -7.831, 0.0], [0.0, 0.0, 27.89]], "elements": ["Ni", "Ni", "Ni", "Ni", "Ni", "Ni", "B", "B", "B", "B", "B", "B", "Ni", "Ni", "Ni", "Ni", "Ni", "Ni", "Ni", "Ni", "Ni", "Ni", "Ni", "Ni", "B", "B", "B", "B", "B", "B", "Ni", "Ni", "Ni", "Ni", "Ni", "Ni", "Ni", "Ni", "Ni", "Ni", "Ni", "Ni", "B", "B", "B", "B", "B", "B", "Ni", "Ni", "Ni", "Ni", "Ni", "Ni", "Ni", "Ni", "Ni", "Ni", "Ni", "Ni", "B", "B", "B", "B", "B", "B", "Ni", "Ni", "Ni", "Ni", "Ni", "Ni", "Ni", "Ni", "Ni", "Ni", "Ni", "Ni", "B", "B", "B", "B", "B", "B", "Ni", "Ni", "Ni", "Ni", "Ni", "Ni", "Ni", "Ni", "Ni", "Ni", "Ni", "Ni", "B", "B", "B", "B", "B", "B", "Ni", "Ni", "Ni", "Ni", "Ni", "Ni", "Cu", "Cu", "Cu", "Cu", "Cu", "Cu", "Cu", "Au", "Au", "Au", "Au", "Au", "Au", "Au", "Cu", "Cu", "Cu", "Cu", "Cu", "Cu", "Cu", "Au", "Au", "Au", "Au", "Au", "Au", "Au", "Cu", "Cu", "Cu", "Cu", "Cu", "Cu", "Cu", "Au", "Au", "Au", "Au", "Au", "Au", "Au", "Cu", "Cu", "Cu", "Cu", "Cu", "Cu", "Cu", "Au", "Au", "Au", "Au", "Au", "Au", "Au"], "positions_angstrom": [[1.491, -8.349, 5.5], [0.406, -4.434, 5.5], [5.554, -8.349, 5.5], [-1.487, -12.264, 5.5], [-2.572, -8.349, 5.5], [2.576, -12.264, 5.5], [-0.549, -8.839, 5.764], [-1.634, -4.924, 5.764], [3.514, -8.839, 5.764], [2.429, -4.924, 5.764], [-4.612, -8.839, 5.764], [0.536, -12.755, 5.764], [0.45, -10.714, 5.913], [-0.635, -6.798, 5.913], [-1.72, -2.883, 5.913], [3.428, -6.798, 5.913], [-3.613, -10.714, 5.913], [-4.698, -6.798, 5.913], [2.47, -10.124, 6.981], [1.384, -6.208, 6.981], [0.299, -2.293, 6.981], [-0.508, -14.039, 6.981], [-1.593, -10.124, 6.981], [-2.678, -6.208, 6.981], [-1.627, -8.019, 7.244], [-2.712, -4.103, 7.244], [2.436, -8.019, 7.244], [1.351, -4.103, 7.244], [-5.69, -8.019, 7.244], [-0.542, -11.934, 7.244], [0.401, -8.545, 7.56], [-0.684, -4.63, 7.56], [4.464, -8.545, 7.56], [3.379, -4.63, 7.56], [-3.662, -8.545, 7.56], [1.486, -12.46, 7.56], [0.399, -10.622, 8.609], [-0.686, -6.707, 8.609], [-1.772, -2.791, 8.609], [3.376, -6.707, 8.609], [-3.664, -10.622, 8.609], [-4.749, -6.707, 8.609], [2.435, -11.122, 8.866], [1.35, -7.207, 8.866], [0.265, -3.292, 8.866], [5.413, -7.207, 8.866], [-1.628, -11.122, 8.866], [-2.713, -7.207, 8.866], [2.377, -9.03, 9.126], [1.292, -5.115, 9.126], [0.207, -1.2, 9.126], [-0.6, -12.946, 9.126], [-1.685, -9.03, 9.126], [-2.77, -5.115, 9.126], [0.326, -8.46, 10.233], [-0.76, -4.555, 10.22], [4.388, -8.468, 10.239], [3.296, -4.554, 10.225], [-3.739, -8.468, 10.221], [1.408, -12.381, 10.209], [1.358, -10.279, 10.475], [0.26, -6.372, 10.489], [-0.81, -2.461, 10.461], [4.319, -6.391, 10.467], [-2.712, -10.298, 10.466], [-3.805, -6.381, 10.456], [-0.676, -10.79, 10.731], [-1.765, -6.871, 10.741], [3.391, -10.772, 10.74], [2.291, -6.874, 10.744], [1.212, -2.959, 10.741], [0.401, -14.706, 10.732], [2.314, -8.948, 11.833], [1.199, -5.044, 11.835], [0.125, -1.118, 11.807], [-0.712, -12.879, 11.767], [-1.767, -8.958, 11.786], [-2.885, -5.035, 11.78], [0.244, -9.472, 12.114], [-0.86, -5.537, 12.114], [4.317, -9.446, 12.187], [3.175, -5.573, 12.13], [-3.828, -9.453, 12.132], [1.306, -13.374, 12.12], [1.33, -11.261, 12.334], [0.227, -7.358, 12.38], [-0.858, -3.409, 12.342], [4.254, -7.367, 12.387], [-2.794, -11.27, 12.355], [-3.853, -7.344, 12.35], [-0.754, -10.751, 13.45], [-1.85, -6.765, 13.486], [3.363, -10.683, 13.531], [2.228, -6.839, 13.588], [1.169, -2.848, 13.551], [0.32, -14.605, 13.476], [-0.808, -8.667, 13.606], [-1.947, -4.708, 13.544], [3.251, -8.641, 13.744], [2.13, -4.698, 13.671], [-4.86, -8.586, 13.633], [0.253, -12.55, 13.536], [1.222, -9.241, 13.901], [0.036, -5.136, 13.91], [-0.886, -1.263, 13.952], [-1.829, -13.03, 13.862], [-2.831, -9.11, 13.886], [-3.986, -5.197, 13.913], [-1.861, -17.415, 15.894], [-0.207, -12.405, 15.572], [2.377, -23.886, 15.878], [1.699, -17.075, 15.673], [4.106, -12.928, 15.579], [3.505, -18.996, 15.21], [0.295, -22.947, 15.048], [0.054, -19.038, 15.778], [1.289, -14.506, 15.9], [-3.876, -18.946, 15.766], [2.087, -21.107, 15.854], [3.839, -15.521, 15.973], [4.704, -22.626, 15.658], [5.775, -17.604, 15.886], [-1.942, -18.964, 17.875], [-0.326, -14.421, 17.987], [1.58, -25.566, 17.964], [0.721, -20.106, 18.016], [2.301, -15.638, 18.068], [3.353, -21.224, 18.042], [4.873, -16.701, 18.104], [0.173, -17.173, 17.922], [1.821, -12.696, 18.01], [-2.441, -16.079, 18.064], [2.784, -18.374, 17.804], [-1.467, -21.594, 18.022], [5.382, -19.452, 17.976], [1.092, -22.812, 17.918], [-0.916, -16.135, 20.174], [0.746, -11.661, 20.174], [2.685, -22.847, 20.174], [1.715, -17.254, 20.174], [-2.578, -20.61, 20.174], [4.347, -18.373, 20.174], [0.053, -21.729, 20.174], [-0.431, -18.932, 20.174], [1.231, -14.458, 20.174], [-3.063, -17.813, 20.174], [2.2, -20.051, 20.174], [3.862, -15.576, 20.174], [4.832, -21.169, 20.174], [0.538, -24.525, 20.174], [-1.57, -17.896, 22.39], [0.092, -13.421, 22.39], [2.031, -24.608, 22.39], [1.062, -19.014, 22.39], [2.724, -14.54, 22.39], [3.693, -20.133, 22.39], [-0.6, -23.489, 22.39], [0.577, -16.218, 22.39], [-3.717, -19.574, 22.39], [-2.055, -15.099, 22.39], [3.208, -17.337, 22.39], [-1.085, -20.693, 22.39], [5.84, -18.455, 22.39], [1.546, -21.811, 22.39]]}, "structure_relaxed_by_DFT": {"cell_angstrom": [[-5.956, -7.831, 0.0], [6.233, -7.831, 0.0], [0.0, 0.0, 27.89]], "elements": ["Ni", "Ni", "Ni", "Ni", "Ni", "Ni", "B", "B", "B", "B", "B", "B", "Ni", "Ni", "Ni", "Ni", "Ni", "Ni", "Ni", "Ni", "Ni", "Ni", "Ni", "Ni", "B", "B", "B", "B", "B", "B", "Ni", "Ni", "Ni", "Ni", "Ni", "Ni", "Ni", "Ni", "Ni", "Ni", "Ni", "Ni", "B", "B", "B", "B", "B", "B", "Ni", "Ni", "Ni", "Ni", "Ni", "Ni", "Ni", "Ni", "Ni", "Ni", "Ni", "Ni", "B", "B", "B", "B", "B", "B", "Ni", "Ni", "Ni", "Ni", "Ni", "Ni", "Ni", "Ni", "Ni", "Ni", "Ni", "Ni", "B", "B", "B", "B", "B", "B", "Ni", "Ni", "Ni", "Ni", "Ni", "Ni", "Ni", "Ni", "Ni", "Ni", "Ni", "Ni", "B", "B", "B", "B", "B", "B", "Ni", "Ni", "Ni", "Ni", "Ni", "Ni", "Cu", "Cu", "Cu", "Cu", "Cu", "Cu", "Cu", "Au", "Au", "Au", "Au", "Au", "Au", "Au", "Cu", "Cu", "Cu", "Cu", "Cu", "Cu", "Cu", "Au", "Au", "Au", "Au", "Au", "Au", "Au", "Cu", "Cu", "Cu", "Cu", "Cu", "Cu", "Cu", "Au", "Au", "Au", "Au", "Au", "Au", "Au", "Cu", "Cu", "Cu", "Cu", "Cu", "Cu", "Cu", "Au", "Au", "Au", "Au", "Au", "Au", "Au"], "positions_angstrom": [[1.491, -8.349, 5.5], [0.406, -4.434, 5.5], [5.554, -8.349, 5.5], [-1.487, -12.264, 5.5], [-2.572, -8.349, 5.5], [2.576, -12.264, 5.5], [-0.549, -8.839, 5.764], [-1.634, -4.924, 5.764], [3.514, -8.839, 5.764], [2.429, -4.924, 5.764], [-4.612, -8.839, 5.764], [0.536, -12.755, 5.764], [0.45, -10.714, 5.913], [-0.635, -6.798, 5.913], [-1.72, -2.883, 5.913], [3.428, -6.798, 5.913], [-3.613, -10.714, 5.913], [-4.698, -6.798, 5.913], [2.47, -10.124, 6.981], [1.384, -6.208, 6.981], [0.299, -2.293, 6.981], [-0.508, -14.039, 6.981], [-1.593, -10.124, 6.981], [-2.678, -6.208, 6.981], [-1.627, -8.019, 7.244], [-2.712, -4.103, 7.244], [2.436, -8.019, 7.244], [1.351, -4.103, 7.244], [-5.69, -8.019, 7.244], [-0.542, -11.934, 7.244], [0.401, -8.545, 7.56], [-0.684, -4.63, 7.56], [4.464, -8.545, 7.56], [3.379, -4.63, 7.56], [-3.662, -8.545, 7.56], [1.486, -12.46, 7.56], [0.399, -10.622, 8.609], [-0.686, -6.707, 8.609], [-1.772, -2.791, 8.609], [3.376, -6.707, 8.609], [-3.664, -10.622, 8.609], [-4.749, -6.707, 8.609], [2.435, -11.122, 8.866], [1.35, -7.207, 8.866], [0.265, -3.292, 8.866], [5.413, -7.207, 8.866], [-1.628, -11.122, 8.866], [-2.713, -7.207, 8.866], [2.377, -9.03, 9.126], [1.292, -5.115, 9.126], [0.207, -1.2, 9.126], [-0.6, -12.946, 9.126], [-1.685, -9.03, 9.126], [-2.77, -5.115, 9.126], [0.322, -8.464, 10.222], [-0.764, -4.558, 10.212], [4.384, -8.471, 10.228], [3.293, -4.556, 10.215], [-3.742, -8.471, 10.212], [1.404, -12.384, 10.199], [1.357, -10.284, 10.465], [0.261, -6.378, 10.475], [-0.811, -2.465, 10.455], [4.317, -6.397, 10.461], [-2.716, -10.299, 10.464], [-3.805, -6.385, 10.447], [-0.678, -10.797, 10.723], [-1.765, -6.878, 10.736], [3.393, -10.778, 10.735], [2.292, -6.885, 10.739], [1.215, -2.967, 10.734], [0.401, -14.712, 10.729], [2.318, -8.955, 11.817], [1.2, -5.05, 11.816], [0.126, -1.125, 11.788], [-0.716, -12.883, 11.75], [-1.765, -8.962, 11.772], [-2.885, -5.04, 11.76], [0.256, -9.483, 12.077], [-0.85, -5.545, 12.089], [4.327, -9.46, 12.149], [3.192, -5.584, 12.091], [-3.81, -9.465, 12.098], [1.316, -13.386, 12.087], [1.338, -11.274, 12.314], [0.226, -7.37, 12.364], [-0.848, -3.421, 12.327], [4.271, -7.385, 12.374], [-2.784, -11.287, 12.344], [-3.845, -7.352, 12.334], [-0.748, -10.769, 13.41], [-1.848, -6.769, 13.463], [3.373, -10.701, 13.506], [2.232, -6.855, 13.53], [1.177, -2.861, 13.513], [0.339, -14.619, 13.464], [-0.799, -8.684, 13.575], [-1.934, -4.725, 13.503], [3.257, -8.658, 13.71], [2.139, -4.717, 13.634], [-4.848, -8.615, 13.58], [0.254, -12.567, 13.489], [1.224, -9.271, 13.869], [0.042, -5.158, 13.891], [-0.877, -1.294, 13.925], [-1.828, -13.064, 13.842], [-2.821, -9.123, 13.865], [-3.984, -5.205, 13.884], [-1.847, -17.478, 15.852], [-0.212, -12.42, 15.514], [2.429, -23.884, 15.784], [1.696, -17.048, 15.618], [4.092, -12.878, 15.535], [3.499, -19.014, 15.153], [0.317, -22.972, 15.001], [0.107, -19.056, 15.739], [1.337, -14.478, 15.873], [-3.904, -18.939, 15.71], [2.126, -21.148, 15.786], [3.866, -15.51, 15.919], [4.786, -22.71, 15.564], [5.749, -17.616, 15.821], [-1.931, -18.989, 17.83], [-0.325, -14.43, 17.918], [1.567, -25.564, 17.895], [0.73, -20.167, 17.952], [2.301, -15.695, 18.002], [3.353, -21.247, 17.977], [4.848, -16.743, 18.041], [0.154, -17.177, 17.842], [1.823, -12.68, 17.952], [-2.445, -16.078, 17.982], [2.764, -18.404, 17.718], [-1.469, -21.605, 17.952], [5.371, -19.461, 17.897], [1.08, -22.849, 17.812], [-0.908, -16.12, 20.08], [0.754, -11.645, 20.08], [2.694, -22.832, 20.08], [1.724, -17.238, 20.08], [-2.57, -20.594, 20.08], [4.356, -18.357, 20.08], [0.062, -21.713, 20.08], [-0.423, -18.916, 20.08], [1.239, -14.442, 20.08], [-3.055, -17.798, 20.08], [2.209, -20.035, 20.08], [3.871, -15.56, 20.08], [4.84, -21.154, 20.08], [0.547, -24.51, 20.08], [-1.562, -17.88, 22.296], [0.1, -13.406, 22.296], [2.04, -24.592, 22.296], [1.07, -18.999, 22.296], [2.732, -14.524, 22.296], [3.702, -20.118, 22.296], [-0.592, -23.474, 22.296], [0.585, -16.202, 22.296], [-3.708, -19.558, 22.296], [-2.046, -15.084, 22.296], [3.217, -17.321, 22.296], [-1.077, -20.677, 22.296], [5.848, -18.44, 22.296], [1.555, -21.796, 22.296]]}, "work_of_adhesion_is_capped": "The calculated work to part is larger than the metal's own work of cohesion, so the work of adhesion is the latter. The work to part is the interface's, and a margin of under about 0.1 J/m² doesn't settle which would break first.", "notes_on_the_results": {"warnings": ["The first layer's atoms have moved sideways against one another by 0.8 Å in rms, so that layer has turned or rearranged under the rest of the film, and the results are for that structure. In PET-MAD this placing takes 2.57 J/m² to part, against a median of 2.57 for all 16."]}, "run_times": ["search of a film's placings with PET-MAD (164 atoms): 133 s on 16 vCPUs (AMD EPYC).", "r²SCAN+rVV10 relaxation of a slab, 5 runs (56 to 164 atoms): 130 to 1,107 s each on 16 vCPUs (Intel Xeon)."]}